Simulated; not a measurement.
{"material": "amorphous Ti₆₂Ta₂₆Al₆Zr₆ oxide", "family": "amorphous high-κ oxides", "design": {"base": "Ti", "second": "Ta", "second_percent": 26, "third": "Al", "third_percent": 6, "fourth": "Zr", "fourth_percent": 6, "nitrogen": 0}, "nominal_atomic_percent": {"Al": 1.94, "O": 67.74, "Ta": 8.39, "Ti": 20.0, "Zr": 1.94}, "method": "The learned potential PET-MAD-S 1.6 cooled 6 melts of about 99 atoms (starting temperature 3600 to 4300 K) at 78 to 95 K/ps, with its pressure corrected to DFT's, to 45% of their starting temperature, and then to 300 K in a few ps. r²SCAN+rVV10 then relaxed each glass's atoms and volume at 0 K. Springs kept the hot anions from pairing. So fast a quench leaves more disorder than a real glass has, and the composition may really crystallise or unmix. VASP then calculated the cells in r²SCAN+rVV10 at one k-point, without spin. A cell counts as relaxed if no force is over 0.15 eV/Å. A learned potential proposes how the ions follow a strain or a field, and directions in which it slides are pinned. That can leave one cell's modulus a fifth too high. The moduli are Voigt's averages, an upper bound. Neighbours are counted within 1.32 times the cation's usual distance to its three nearest anions, and their means are over the cations. The mean bond length averages each kind of bond's median. The formation energy is from the elements' crystals and molecules, whose runs had their own cutoff and k-meshes, with no correction. The electrons' responses are plain r²SCAN's. The spectrum is of independent electrons on a finer mesh, with the empty bands raised by HSE06's shift. Tauc's line is fitted where α is 30,000 to 200,000 per cm, and no gap is given where it ends well below the cells' lowest transitions. The index is at 633 nm, from ε∞ in a finite field, with that spectrum's dispersion.", "check_against_measurements": {"summary": "Against measurements on dense films and bulk glasses of oxides and oxynitrides, this method's mean error, and its root-mean-square error in a change, were: density 1% low and 5% (45 cases); Young's modulus 18% low and 21% (29 cases); index 1% high and 3% (34 cases); dielectric constant κ 3% low and 37% (76 cases); Tauc gap 13% low and 23% (31 cases, and 1 with no value). Over amorphous materials of all sorts, they were 1% high and 2% for 50 bond lengths, and 1% high and 13% for 53 coordination numbers. No formation energy or thermal conductivity was compared.", "properties": {"density": {"bar": "met", "least_change_taken_as_resolved": "12%"}, "Young's modulus": {"bar": "missed, with an error in a change of 21% (23% among films), against a bar of 11% and 64% for predicting no change", "least_change_taken_as_resolved": "26%"}, "refractive index": {"bar": "missed, with an error in a change of 4.1% among films, against a bar of 3.5% and 19% for predicting no change", "least_change_taken_as_resolved": "7%"}, "dielectric constant κ": {"bar": "missed, with an error in a change of 37% (45% among films), against a bar of 15% and 90% for predicting no change", "least_change_taken_as_resolved": "57%"}, "Tauc gap": {"bar": "missed, with an error in a change of 23%, against a bar of 9% and 39% for predicting no change", "least_change_taken_as_resolved": "26%"}, "mean bond length": {"bar": "missed, with an error in a change of 2.7% among films, against a bar of 2% and 22% for predicting no change", "least_change_taken_as_resolved": "4%"}, "mean coordination number": {"bar": "missed, with an error in a change of 13% (15% among films), against a bar of 10% and 69% for predicting no change", "least_change_taken_as_resolved": "17%"}}}, "density_g_per_cm3": {"mean": 5.178, "standard_error": 0.055, "cells": 6}, "youngs_modulus_gpa": {"mean": 117.328, "standard_error": 5.087, "cells": 5}, "refractive_index": {"mean": 2.267, "standard_error": 0.019, "cells": 4}, "static_dielectric_constant": {"mean": 23.39, "standard_error": 1.445, "cells": 4}, "tauc_gap_ev": {"mean": 4.232, "standard_error": 0.027, "cells": 4}, "mean_coordination": {"mean": 5.602, "standard_error": 0.048, "cells": 6}, "mean_bond_length_angstrom": {"mean": 1.951, "standard_error": 0.004, "cells": 6}, "formation_energy_ev_per_atom": {"mean": -3.224, "standard_error": 0.004, "cells": 6}, "reuss_lower_bound_on_youngs_modulus_gpa": 110.222, "neighbours": {"Al": {"O": {"number": 4.364, "median_distance_angstrom": 1.776}}, "O": {"Al": {"number": 0.12, "median_distance_angstrom": 1.776}, "Ta": {"number": 0.721, "median_distance_angstrom": 1.976}, "Ti": {"number": 1.626, "median_distance_angstrom": 1.929}, "Zr": {"number": 0.202, "median_distance_angstrom": 2.147}}, "Ta": {"O": {"number": 5.898, "median_distance_angstrom": 1.976}}, "Ti": {"O": {"number": 5.479, "median_distance_angstrom": 1.929}}, "Zr": {"O": {"number": 6.75, "median_distance_angstrom": 2.147}}}, "spectrum": {"note": "Near and below the gap it includes the defect states that so fast a quench leaves.", "photon_energy_ev": [3.2, 3.7, 4.2, 4.7, 5.2, 5.7, 6.2, 6.7, 7.2], "epsilon_2": [0.0, 0.0, 0.024, 1.052, 3.598, 5.55, 6.023, 5.961, 5.655]}, "notes_on_the_results": {"remarks": ["Cell 5 gave no elastic constants. They came out unstable, which this method's noise can cause.", "HSE06's highest filled and lowest empty levels at Γ, which may be a defect's, lie 4.42, 4.20, 4.18, 4.22 eV apart in the cells. It puts the six levels on each side of the gap 1.19 eV further apart, on average, than r²SCAN does.", "Tauc's line is fitted to the cells' mean r²SCAN spectrum of independent electrons, raised by that much, where α is 30,000 to 200,000 cm⁻¹. α first reaches 10,000 cm⁻¹ at 4.40 eV and 100,000 cm⁻¹ at 4.75 eV.", "The cells' own indices are 2.232, 2.290, 2.309, 2.236, and those cells' mean density is 5.187 g/cm³."]}, "run_times": ["melt and quench on the learned potential PET-MAD-S 1.6 (with VASP's single points, to correct its pressure), 6 runs (96 to 100 atoms): 7,354 to 8,435 s each on 4 vCPUs (AMD EPYC).", "r²SCAN+rVV10 relaxation in VASP, 6 runs (96 to 100 atoms): 483 to 4,111 s each on 16 vCPUs (AMD EPYC, Intel Xeon).", "r²SCAN response to a field in VASP, 4 runs (99 to 100 atoms): 1,013 to 2,225 s each on 16 vCPUs (AMD EPYC, Intel Xeon).", "r²SCAN+rVV10 force constants in VASP, 4 runs (99 to 100 atoms): 497 to 1,545 s each on 16 vCPUs (AMD EPYC, Intel Xeon).", "r²SCAN+rVV10 elastic constants in VASP, 5 runs (99 to 100 atoms): 809 to 2,071 s each on 16 vCPUs (AMD EPYC, Intel Xeon).", "HSE06 levels in VASP, 4 runs (99 to 100 atoms): 225 to 465 s each on 16 vCPUs (AMD EPYC, Intel Xeon).", "r²SCAN optical spectrum in VASP, 4 runs (99 to 100 atoms): 757 to 1,057 s each on 16 vCPUs (AMD EPYC).", "r²SCAN+rVV10 elastic constants in VASP, with no result: 1,020 s on 16 vCPUs (Intel Xeon)."]}